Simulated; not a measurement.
{"formula": "BaGdAgPo3", "space_group": "Cmcm", "property": "electric field gradients and quadrupole couplings", "method": {"name": "r²SCAN+rVV10", "program": "dft", "known_error": "In our tests on 74 crystals, none a known magnet or with a U, 83 quadrupole couplings lay typically 10% from the measured ones, but small ones can be far off, and in four salts with nearly degenerate d orbitals Fe's Mössbauer splittings were mostly 1.6 to 3 times too large."}, "notes": ["The gradients are for atoms at rest. Vzz is the tensor's principal value of largest size. A coupling is the size of eQVzz/h, for the isotope's tabulated quadrupole moment Q (Stone, IAEA, INDC(NDS)-0833, 2021). A site's number counts its element's sites in the structure's order.", "Spin–orbit coupling is left out, which can move the gradients at and beside Gd and Po. In our tests it moved some heavy elements' by next to nothing, and Bi's in Bi₂Se₃ by over half.", "The gradient at Gd is less sure than the known error says: in our tests on three metals, Gd's was 0.4 to 1.6 times the measured one.", "We haven't compared a gradient at Po1 and Po2 with measurement, so the known error doesn't cover it.", "The gradients are those of the magnetic state, whose order, uneven filling of the orbitals or slight distortion can give a site a gradient or an asymmetry that the structure's symmetry forbids. Where it makes a site's atoms differ, the largest is given. An NQR line leaves out the hyperfine field of that order, which would split it.", "The remaining notes are on the crystal's structure and ground state.", "Nearly all the compounds of Po from which the hull is built are copies of like elements' compounds, so a missing competing phase is likelier than usual.", "The ground state's band edges weren't searched for again with spin–orbit coupling, so its gap with that may be too wide. The ground state's two gaps alone don't show whether spin–orbit coupling has inverted the bands.", "Without spin–orbit coupling, the gap in r²SCAN+rVV10 of a compound of Pb, Bi or Po can be far wider than the real one, as it is in PbTe and Bi₂Te₃.", "With spin–orbit coupling a gap in r²SCAN+rVV10 is usually too narrow, unless the bands are inverted, so it needn't be nearer the real one than the gap without.", "r²SCAN+rVV10 can choose the wrong magnetic order, or give one to a crystal that really has none."], "caution": "Some of these results are doubtful; see the notes after them.", "structure": {"cell": {"a": 4.612, "b": 15.275, "c": 11.734}, "sites": [["Ba", "4c", 0, 0.2416, 0.25], ["Gd", "4a", 0, 0, 0], ["Ag", "4c", 0, 0.533, 0.25], ["Po", "4c", 0, 0.9181, 0.25], ["Po", "8f", 0, 0.3579, 0.5505]], "relaxed_in": "r²SCAN+rVV10", "starting_structure": "a guess, made by putting other elements into another crystal's structure, with its cell estimated from like compounds, by learned potentials and a fit to DFT's volumes"}, "values": {"sites": {"Ba": {"Vzz_1e21_V_per_m2": -2.52, "asymmetry": 0.14, "Vzz_axis": "along a", "isotope": "137Ba", "quadrupole_coupling_size_MHz": 14.4, "highest_NQR_line_MHz": 7.21}, "Gd": {"Vzz_1e21_V_per_m2": 3.1, "asymmetry": 0.8, "isotope": "155Gd", "quadrupole_coupling_size_MHz": 95.1, "highest_NQR_line_MHz": 52.3}, "Ag": {"Vzz_1e21_V_per_m2": 1.5, "asymmetry": 0.89}, "Po1": {"Vzz_1e21_V_per_m2": -25.5, "asymmetry": 0.19}, "Po2": {"Vzz_1e21_V_per_m2": 34.3, "asymmetry": 0.22}}}, "ground_state": {"method": "r²SCAN+rVV10", "program": "dft", "energy_above_hull_meV_per_atom": 0, "magnetic_order": "antiferromagnetic", "kind_of_order_is_decided_in_this_method": false}, "notes_on_the_results": {"notes": ["Where the asymmetry is near 1, Vzz's sign and axis say little.", "The remaining notes are on the crystal's structure and ground state.", "The magnetic order is undecided, since the lowest states are too close to rank with confidence.", "The gap depends on the order: in r²SCAN+rVV10 and on the same k-points, another state, with a net moment of 7.0 μB per formula unit, has a gap that is 0.28 eV narrower."]}, "run_times": {"this_property": ["r²SCAN+rVV10 single point with electric field gradients (24 atoms, 48 k-points, spin-polarised): 52 s on 16 vCPUs (AMD EPYC)."]}}